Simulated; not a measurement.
{"formula": "CdZnSe2", "space_group": "R3m", "property": "point defect", "of": {"defect": "interstitial H"}, "method": {"name": "DD-RSH-CAM supercell at one k-point, with the atoms held where r²SCAN+rVV10 left them after a search in PBEsol, and corrected for its size", "program": "VASP 6.6.1, with our DFT code for the band gap and the permittivities, and pydefect 0.10.1 for the correction", "known_error": "Hydrogen's levels were 0.13 eV from measured ones on average in eight semiconductors."}, "notes": ["Charges from +1 to −1 were calculated, in a supercell of 48 atoms whose images lie 11.0 Å apart. There, at one mean-value k-point, away from Γ, VASP relaxed twelve defect structures with PBEsol, and then, with r²SCAN+rVV10, the best at each charge that the defect held. A relaxation stops, often at its first step in the second functional, once it is predicted to gain under 4 meV more in the first or 8 meV in the second, and that gain is counted. One that runs out of steps may have up to 50 meV left. The size correction (after Kumagai and Oba) uses a static permittivity of 9.6 to 10.0 by axis.", "Only its likeliest places were calculated, so a lower one may have been missed. Only the nearest neighbours are listed, so longer bonds may be left out.", "The remaining notes are on the crystal's structure and ground state.", "The gap in r²SCAN+rVV10 is typically 20 to 30% too narrow, by our tests."], "structure": {"cell": {"a": 4.135, "c": 20.51}, "sites": [["Cd", "3a", 0, 0, 0], ["Zn", "3a", 0, 0, 0.4974], ["Se", "3a", 0, 0, 0.1282], ["Se", "3a", 0, 0, 0.6161]], "relaxed_in": "r²SCAN+rVV10", "starting_structure": "a calculated one from the Materials Project"}, "values": {"host_band_gap_eV": 2.26, "stable_charges": [1, -1], "transition_levels": [{"charges": "+1/-1", "above_valence_band_eV": 1.79, "below_conduction_band_eV": 0.47}]}, "ground_state": {"method": "r²SCAN+rVV10", "program": "our DFT code", "energy_above_hull_meV_per_atom": 27, "magnetic_order": "none"}, "notes_on_the_results": {"notes": ["VASP then ran DD-RSH-CAM on three of the defect's structures and on the perfect cell, with the atoms held. Those are the states that were stable in r²SCAN or might become so, and the hybrid hasn't tested any other charge. The valence-band top is the perfect cell's highest level, moved by r²SCAN's step from its k-point to the true top, and the gap of 2.3 eV is DD-RSH-CAM's by our DFT code. DD-RSH-CAM's share of exact exchange falls from 100% at short range to 15% at long range, which is the inverse of the crystal's electronic permittivity, and is half way between at 0.4 Å.", "As the Fermi level rises through the gap, the defect's charge goes from +1 to −1. (+1/−1) lies 1.79 eV above the valence-band top and 0.47 eV below the conduction-band bottom. It takes more than one electron at once (negative U), and there the charge 0 lies 0.45 eV higher by a hydrogen-like estimate.", "Counting from the valence-band top, the study from r²SCAN+rVV10's energies, in HSE06's gap of 1.7 eV, has (+1/−1) at 1.31 eV. That puts (+1/−1) 0.42 eV below HSE06's conduction-band bottom.", "At a charge of +1, it has 1 Se at 1.49 Å, and one Zn atom has moved 0.8 Å away from it. At a charge of −1, it has 1 Zn at 1.70 Å.", "The remaining notes are on the crystal's structure and ground state.", "Another structure of this formula, one built by analogy in space group I-42d, lies 23 meV per atom below the crystal."]}, "run_times": {"this_property": ["Our DFT code, r²SCAN DFPT permittivity and Born charges with their ground state (4 atoms, 256 k-points, 864-point k-mesh for the density and further k-points of its own for the field's response): 67 s on 4 vCPUs (AMD EPYC).", "Our DFT code, RPA@r²SCAN dielectric matrix at one q-point with its ground state (4 atoms, 4 k-points, 909 empty bands, 150 eV screening cutoff): 6 s on 16 vCPUs (Intel Xeon).", "Our DFT code, DD-RSH-CAM single point (4 atoms, 196 k-points): 42 s on 16 vCPUs (Intel Xeon).", "Our DFT code, r²SCAN single point, 2 runs (4 atoms): 5 s (108 k-points) and 7 s (392 k-points) on 4 vCPUs (AMD EPYC).", "Our DFT code, r²SCAN single point with band energies, 2 runs (4 atoms, 108 k-points): 4 s (bands at 3 k-points) and 7 s (bands at 68 k-points) on 4 vCPUs (AMD EPYC).", "Our DFT code, HSE06 single point (4 atoms, 196 k-points): 29 s on 16 vCPUs (Intel Xeon).", "Our DFT code, r²SCAN single point with band energies (4 atoms, 196 k-points, bands at 4 k-points): 8 s on 4 vCPUs (Intel Xeon).", "Our DFT code, r²SCAN DFPT Γ-point phonons, permittivity and Born charges with their ground state (4 atoms, 256 k-points, 864-point k-mesh for the density and further k-points of its own for the field's response): 17 s on 16 vCPUs (AMD EPYC).", "pydefect, finite-size charge corrections, 14 runs: 2 to 3 s each on 4 vCPUs (AMD EPYC), summing to 34 s.", "Its runs, timed or not, include those on the perfect crystal, and the semilocal search for the defect's structures."]}}